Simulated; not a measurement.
{"subject": "Diffusion of one Pb adatom on bare InP(110)", "series": ["Adatoms on bare InP(110), in which the adatom changes", "Pb adatoms on bare faces of compounds and semiconductors, in which the substrate changes"], "substrate": "The cell has In₃₀P₃₀ and one adatom, in 12.49 × 11.77 Å at 90°, and is 24.3 Å high. The slab was cut from the bulk crystal, with 5 atomic layers and a bare, relaxed back. The lowest 2 are held. Its lattice constants are r²SCAN+rVV10's. The clean slab was relaxed in each semilocal method, also from one random shake, which found nothing lower by over 0.02 eV.", "method": {"r²SCAN+rVV10": "Plane-wave PAW in the DFT code, with a cutoff of 450 eV (the middle of a smooth one), 2 × 2 k-points shifted off Γ, Gaussian smearing of 0.01 eV extrapolated to zero, and a dipole correction. Spin is collinear, with a free moment. Each site and saddle is converged to 0.03 eV/Å on DFT's own forces, and each saddle's DFT curvature along its path is negative or nearly zero, unless a doubt says otherwise. Forces had an SCF tolerance of 1e-6 eV an atom, which is looser than the default. Each energy had the default, and the program's search for lower electronic states.", "rev-vdW-DF2": "Converged in the same way in the same cell, with a cutoff of 420 eV. Its points began at r²SCAN+rVV10's, and it had no search of its own for other sites or paths.", "PBEsol": "Converged in the same way in the same cell, with a cutoff of 420 eV. Its points began at r²SCAN+rVV10's, and it had no search of its own for other sites or paths.", "HSE06+D3(BJ)": "Single points on r²SCAN+rVV10's structures, at 420 eV, with the search for lower electronic states. D3 has its published weights, under which its coefficients can jump along a path, so the barriers are HSE06's without it. Only each route's highest saddle was repeated.", "search": "The learned potential PET-MAD-S v1.6.0, corrected to this case's 35 r²SCAN+rVV10 points, proposed the structures. From 17 unlike places it found 3 sites and traced 4 paths between sites. Exchange with the surface's atoms isn't covered. Every energy here is DFT's, but which sites a saddle joins, and the stability of each point in other directions, rest on that corrected potential. One more round let routes stop at minima beneath the surface that lie above the lowest site, and gave no clearly lower route on the corrected potential.", "left_out": "The energies have no zero-point or thermal part, and no spin–orbit coupling. The cell is neutral, and the surface has no defects but those named."}, "known_errors": ["Against 87 measured barriers on flat faces, mostly of metals, r²SCAN+rVV10's median error is 26% (0.08 eV), more often too high than too low, which misses our mark of 20%. Between cases that share an adatom or a substrate and differ by over 0.1 eV, it has the right order in 169 of 186 pairs, with a mean error of 47% of the mean difference. The measurements have errors too, and those of different laboratories sometimes differ severalfold. Only 9 of them aren't on metals (Ge(001), Si(001), TiO2(110), graphene), and there the median error is 31% (0.09 eV), or 26% in PBEsol.", "Against 26 measured adsorption energies of metal atoms, nearly all on metals, r²SCAN+rVV10's median error is 26% (0.53 eV; always guessing the measured median gives 15%), and it binds too strongly in 21. That misses our mark of 10%.", "A harder search from other starts, begun on another potential, was made for 19 random cases of this sort (4 slower ones, on the less symmetric faces above all, had not ended, and may do worse). It changed 1 of 18 barriers by over 0.03 eV (+0.12 eV), and 3 more had a value in only one of the searches. Rearranged structures are only met by chance, and it met one over 0.1 eV below the usual search's lowest in 4 of those cases. In one its lowest site was 0.1 eV (3%) lower.", "Thicker or wider slabs of this sort weren't tried with an adatom."], "meanings": "An adsorption energy is from the clean slab and the free atom, and is negative where the atom binds. A barrier for hopping is the highest saddle on the lowest route that was found from the adatom's lowest site to a copy of it, less that site's energy. A structure counts as rearranged, and not as a site, if an atom of the slab has left its place, or if the adatom lies over 2 Å below where it would touch the slab from above (by covalent radii).", "energies_eV": {"barrier for hopping, in the easiest direction": {"r²SCAN+rVV10": 0.423, "rev-vdW-DF2": 0.412, "PBEsol": 0.47, "HSE06": 0.411}, "barrier for hopping, in any other direction": {"r²SCAN+rVV10": 0.956, "rev-vdW-DF2": 0.969, "PBEsol": 0.946, "HSE06": 0.895}, "adsorption energy": {"r²SCAN+rVV10": -2.56, "rev-vdW-DF2": -2.674, "PBEsol": -2.753, "HSE06+D3(BJ)": -2.694}}, "agreement_between_methods": ["The barrier for hopping spans 0.059 eV among these 4 methods, or 14% of their mean size.", "The adsorption energy spans 0.193 eV among these 4 methods, or 7% of their mean size.", "They agree on the sign of each energy that more than one of them gives."], "rates_per_second": {"about": "At 25, 100, 250 and 400 °C, for crossing one copy of that saddle from the site that its barrier counts from, by transition-state theory with no tunnelling or recrossing. Every method takes r²SCAN+rVV10's prefactors, which treat the adatom alone, on a held slab, as a quantum harmonic oscillator. The prefactors haven't been checked against measurements, and an error of 0.1 eV in a barrier changes a rate 49-fold at 25 °C and 5.6-fold at 400 °C.", "hopping, in the easiest direction": {"prefactor": "1.5e12, 1.5e12, 1.5e12, 1.5e12 (from vibrations of 1.5, 2.1 and 2.3 THz at the site, and 2.1 and 2.4 THz across the saddle)", "r²SCAN+rVV10": "1.0e5, 2.8e6, 1.2e8, 1.0e9", "rev-vdW-DF2": "1.6e5, 4.0e6, 1.6e8, 1.2e9", "PBEsol": "1.7e4, 6.6e5, 4.4e7, 4.4e8", "HSE06": "1.7e5, 4.1e6, 1.6e8, 1.2e9", "fastest_over_slowest": "9.9, 6.3, 3.7, 2.8"}, "hopping, in any other direction": {"prefactor": "1.5e12, 1.5e12, 1.5e12, 1.5e12 (from vibrations of 1.5, 2.1 and 2.3 THz at the site, and 1.6 and 3.1 THz across the saddle)", "r²SCAN+rVV10": "1.0e-4, 1.8e-1, 9.2e2, 1.0e5", "rev-vdW-DF2": "6.3e-5, 1.2e-1, 6.9e2, 8.3e4", "PBEsol": "1.5e-4, 2.5e-1, 1.2e3, 1.2e5", "HSE06": "1.1e-3, 1.2e0, 3.6e3, 3.0e5", "fastest_over_slowest": "18, 10, 5.2, 3.6"}}, "routes_in_r²SCAN+rVV10": {"barrier for hopping, in the easiest direction": "The route runs along the [1-10] chains. On the corrected potential the route has 2 moves, of 2.5 and 2.5 Å, and advances by (-4.2, 0.0) Å.", "barrier for hopping, in any other direction": "The route runs across the [1-10] chains. On the corrected potential the route has 3 moves, of 1.5, 3.8 and 2.5 Å, and advances by (0.0, -5.9) Å."}, "sites_and_saddles_in_r²SCAN+rVV10": {"lowest site": {"nearest_neighbours_A": "2 P at 2.93, 1 In at 3.07, 1 In at 3.65", "height_over_the_clean_slab's_outermost_atom_A": 1.52, "most_displaced_atom_of_the_slab": "In, by 0.81 Å", "adatom's_Bader_charge_e": 0.48, "adatom's_Hirshfeld_moment_muB": 0.0, "highest_filled_and_lowest_empty_level_at_the_sampled_k_points_from_the_vacuum_eV": {"r²SCAN+rVV10": [-4.76, -3.54], "HSE06+D3(BJ)": [-4.89, -3.35]}, "atoms_around_the_adatom_A": "Pb 0.00 0.00 0.00; P 1.96 -1.42 -1.64; P -1.97 -1.42 -1.64; In 0.00 2.61 -1.60; In 0.00 -2.83 -2.30; P 0.00 1.40 -3.89"}, "saddle of the hop in the easiest direction": {"energy_over_the_lowest_site_eV": 0.423, "nearest_neighbours_A": "1 P at 2.78, 1 In at 3.00", "height_over_the_clean_slab's_outermost_atom_A": 1.6, "most_displaced_atom_of_the_slab": "In, by 0.71 Å", "adatom's_Bader_charge_e": 0.44, "adatom's_Hirshfeld_moment_muB": 0.02, "highest_filled_and_lowest_empty_level_at_the_sampled_k_points_from_the_vacuum_eV": {"r²SCAN+rVV10": [-4.74, -3.94], "HSE06+D3(BJ)": [-4.87, -3.69]}, "adatom's_rough_share_of_the_motion_along_the_path": 0.94, "atoms_around_the_adatom_A": "Pb 0.00 0.00 0.00; P 0.68 -2.01 -1.79; In -1.26 2.07 -1.78; P 0.77 3.73 -1.54; In 0.71 -0.67 -4.03; P -3.42 -1.98 -1.60; P -1.34 0.77 -4.00; In -1.45 -3.31 -2.31"}, "saddle of the hop in another direction": {"energy_over_the_lowest_site_eV": 0.956, "nearest_neighbours_A": "1 P at 2.68, 1 In at 2.88", "height_over_the_clean_slab's_outermost_atom_A": 2.11, "most_displaced_atom_of_the_slab": "In, by 0.76 Å", "adatom's_Bader_charge_e": 0.49, "adatom's_Hirshfeld_moment_muB": 0.0, "highest_filled_and_lowest_empty_level_at_the_sampled_k_points_from_the_vacuum_eV": {"r²SCAN+rVV10": [-4.38, -3.72], "HSE06+D3(BJ)": [-4.52, -3.5]}, "adatom's_rough_share_of_the_motion_along_the_path": 0.86, "atoms_around_the_adatom_A": "Pb 0.00 0.00 0.00; P 0.84 0.57 -2.48; In -1.34 -0.99 -2.35; P -3.18 0.80 -2.12; In 3.12 -0.43 -2.80; In 0.92 2.22 -4.41"}, "other site 1": {"energy_over_the_lowest_site_eV": 0.059, "nearest_neighbours_A": "1 P at 2.91, 2 In at 3.05", "height_over_the_clean_slab's_outermost_atom_A": 1.06, "most_displaced_atom_of_the_slab": "In, by 0.38 Å", "adatom's_Bader_charge_e": 0.37, "adatom's_Hirshfeld_moment_muB": 0.0, "highest_filled_and_lowest_empty_level_at_the_sampled_k_points_from_the_vacuum_eV": {"r²SCAN+rVV10": [-4.87, -3.78]}, "atoms_around_the_adatom_A": "Pb 0.00 0.00 0.00; P 0.00 -2.65 -1.21; In 2.13 1.66 -1.42; In -2.13 1.66 -1.42; P 0.00 3.06 -1.07; In 0.00 -1.40 -3.48; P 2.10 0.05 -3.41; P -2.10 0.05 -3.41"}}, "clean_surface": {"band_edges_on_a_Γ_centred_2x2_mesh_from_the_vacuum_eV": {"r²SCAN+rVV10": [-5.41, -4.07], "HSE06+D3(BJ)": [-5.6, -3.91]}, "the_same_at_the_k_points_of_the_adatom's_runs,_which_can_miss_the_edges": {"r²SCAN+rVV10": [-5.66, -3.79], "HSE06+D3(BJ)": [-5.86, -3.61]}}, "free_atom": {"moment_muB": {"r²SCAN+rVV10": 2.0, "rev-vdW-DF2": 2.0, "PBEsol": 2.0, "HSE06+D3(BJ)": 2.0}, "has_fractional_occupations_in": ["rev-vdW-DF2", "PBEsol"]}, "run_times": ["r²SCAN+rVV10 relaxation of a clean slab (60 atoms): 77 s on 16 vCPUs (AMD EPYC).", "search for sites and paths on the learned potential PET-MAD-S v1.6.0 (61 atoms): 195 s on 8 vCPUs (AMD EPYC).", "r²SCAN+rVV10 single points that steer the search in the DFT code, 10 runs (61 atoms): 16 to 52 s each on one H100.", "search for sites and paths on the learned potential PET-MAD-S v1.6.0, corrected to the DFT points so far, 4 runs (61 atoms): 127 to 279 s each on 8 vCPUs (AMD EPYC, Intel Xeon).", "r²SCAN+rVV10 points that settle a minimum, and its search for lower states, in the DFT code, 2 runs (61 atoms): 31 to 40 s each on one H100.", "r²SCAN+rVV10 points that settle a saddle, and its search for lower states, in the DFT code, 2 runs (61 atoms): 49 to 67 s each on one H100.", "r²SCAN+rVV10 single point of a clean slab, with the search for lower states, in the DFT code (60 atoms): 274 s on 16 vCPUs (Intel Xeon).", "r²SCAN+rVV10 states of a free atom in the DFT code (1 atoms): 122 s on 8 vCPUs (AMD EPYC).", "r²SCAN+rVV10 single point of a clean slab, for its band edges, in the DFT code (60 atoms): 9 s on one H200.", "r²SCAN+rVV10 single points for the adatom's vibrations in the DFT code, 3 runs (61 atoms): 21 to 27 s each on one H100.", "rev-vdW-DF2 relaxation of a clean slab, 2 runs (60 atoms): 17 to 62 s each on 16 vCPUs (AMD EPYC).", "rev-vdW-DF2 single point of a clean slab, with the search for lower states, in the DFT code (60 atoms): 73 s on 16 vCPUs (AMD EPYC).", "rev-vdW-DF2 states of a free atom in the DFT code (1 atoms): 44 s on 8 vCPUs (AMD EPYC).", "rev-vdW-DF2 points that settle a minimum, and its search for lower states, in the DFT code, 2 runs (61 atoms): 29 to 46 s each on one H100.", "rev-vdW-DF2 points that settle a saddle, and its search for lower states, in the DFT code, 2 runs (61 atoms): 31 to 72 s each on one H100.", "PBEsol relaxation of a clean slab, 2 runs (60 atoms): 11 to 44 s each on 16 vCPUs (AMD EPYC).", "PBEsol single point of a clean slab, with the search for lower states, in the DFT code (60 atoms): 38 s on 16 vCPUs (AMD EPYC).", "PBEsol states of a free atom in the DFT code (1 atoms): 67 s on 8 vCPUs (AMD EPYC).", "PBEsol points that settle a minimum, and its search for lower states, in the DFT code, 2 runs (61 atoms): 29 to 32 s each on one H100.", "PBEsol points that settle a saddle, and its search for lower states, in the DFT code, 2 runs (61 atoms): 25 to 33 s each on one H100.", "HSE06+D3(BJ) single point of a clean slab, with the search for lower states, in the DFT code (60 atoms): 29 s on one H200.", "HSE06+D3(BJ) states of a free atom in the DFT code (1 atoms): 391 s on 8 vCPUs (Intel Xeon).", "HSE06+D3(BJ) single point of a clean slab, for its band edges, in the DFT code (60 atoms): 9 s on one H200.", "HSE06+D3(BJ) single points, with the search for lower states, in the DFT code (61 atoms): 76 s on one H100."]}